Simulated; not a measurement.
{"formula": "Ti4Ta2In", "space_group": "C2/m", "property": "magnetic ordering temperature, exchange couplings and magnons", "method": {"name": "r²SCAN linear response, with a classical Monte Carlo", "program": "The DFT code and UppASD 6.0.2"}, "notes": ["The spins are turned slightly, with all the electrons free to relax, and the energy is mapped on E = −Σ J e·e over pairs of unit vectors, so a positive J favours parallel spins.", "The Curie–Weiss temperature is much rougher than an ordering temperature, and can have the wrong sign where couplings compete.", "A coupling's neighbours are the number of such pairs that an atom of its first site has, on average.", "An element's sites are numbered as they come in the structure.", "The values leave out spin–orbit coupling.", "The remaining notes are on the crystal's structure and ground state.", "r²SCAN can give a metal moments that are too large, or that the real one lacks, and can choose the wrong order."], "caution": "Some of these results are doubtful; see the notes after them.", "structure": {"cell": {"a": 18.985, "b": 4.702, "c": 2.869, "beta": 95.05}, "sites": [["Ti", "4i", 0.1473, 0, 0.4337], ["Ti", "4i", 0.4247, 0, 0.3404], ["Ta", "4i", 0.2859, 0, 0.8594], ["In", "2a", 0, 0, 0]], "relaxed_in": "r²SCAN", "starting_structure": "a calculated one from the Alexandria database"}, "values": {"curie_temperature_K": 300, "mean_field_temperature_K": 569, "curie_weiss_temperature_K": 568, "model_keeps_the_order": true, "magnon_bandwidth_meV": 660, "mean_spins_with_what_they_induce_μB": {"Ti1": 1.17, "Ti2": 1.26}, "chief_couplings": [{"pair": "Ti1–Ti2", "distance_Å": 2.82, "neighbours": 2, "J_meV": 43.8}, {"pair": "Ti1–Ti2", "distance_Å": 3.43, "neighbours": 2, "J_meV": -19.5}, {"pair": "Ti1–Ti1", "distance_Å": 2.87, "neighbours": 2, "J_meV": 17.5}, {"pair": "Ti1–Ti1", "distance_Å": 4.54, "neighbours": 2, "J_meV": 20.2}, {"pair": "Ti2–Ti2", "distance_Å": 2.87, "neighbours": 2, "J_meV": 22.5}, {"pair": "Ti2–Ti2", "distance_Å": 2.92, "neighbours": 1, "J_meV": 50.4}, {"pair": "Ti2–Ti2", "distance_Å": 3.6, "neighbours": 1, "J_meV": -6.0}, {"pair": "Ti2–Ti2", "distance_Å": 4.7, "neighbours": 2, "J_meV": -6.8}]}, "ground_state": {"method": "r²SCAN", "program": "dft", "energy_above_hull_meV_per_atom": 52, "magnetic_order": "ferromagnetic"}, "notes_on_the_results": {"notes": ["In this calculation it is a metal. The moment on In (0.11 μB) counts as induced, and not as a spin. Induced moments are by Hirshfeld's partitioning.", "All of one atom's couplings add up to: Ti1 +148, Ti2 +146 meV. The model fades them out between 12 and 24 Å, and each sum is of the faded ones, though the chief couplings are given whole.", "In the model this order is stable against every small turn, so no spiral, canting or other order lies lower.", "Pairs with the small moments of Ti1 carry 73% of the couplings. Such moments change their size as they turn, which the model leaves out, so the temperatures are rough. Couplings that oppose this order cancel 46% of those that favour it. The Monte Carlo's figure is sensitive to errors in that share.", "The magnons are from linear spin-wave theory without anisotropy, and the stiffness D of ħω = Dq² is 230 meV Å², the geometric mean of three principal values that run from 160 to 410. That is an exchange stiffness A of 3.5 pJ/m. But the long waves depend too much on distant couplings for that to be given as a value. The higher magnons would be broadened by the electrons' spin flips.", "The response is on a k-mesh of 810 points, with a smearing of 0.1 eV.", "A metal's distant couplings converge slowly. In our test on 142 metals of up to 16 atoms, by the force theorem, a k-mesh 1.5 times as fine, with the couplings faded out by 36 Å, changed the mean-field temperature by a median 1%. It changed those stiffnesses and magnon speeds that we would give as values by a median 3%, and one in ten by over 14%, and it reversed the order's stability against small turns in 9 of the metals."]}, "run_times": {"this_property": ["r²SCAN single point (7 atoms, 112 k-points, spin-polarised, light settings): 10 s on 4 vCPUs (Intel Xeon).", "r²SCAN single point with exchange couplings (7 atoms, 810 k-points, spin-polarised): 18 min on 16 vCPUs (Intel Xeon).", "UppASD, classical Heisenberg Monte Carlo temperature scan with the model's ground state and spin waves (4 spins and 3,625 couplings per cell, supercells of some thousands of spins): 7.4 min on 4 vCPUs (Intel Xeon).", "Together these used 5.4 vCPU-hours."]}}